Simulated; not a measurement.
{"formula": "AgGaS2", "space_group": "I-42d", "property": "shifts of the vibrations at Γ with pressure", "method": {"name": "harmonic modes at Γ, from force constants by perturbation theory in r²SCAN, in cells with 2% less and more volume, with the shape and atoms relaxed", "program": "The DFT code, with our own scripts for the modes and their slopes", "known_error": "In our tests on 14 insulators without moments, half of 62 measured slopes, all under 10 cm⁻¹ per GPa, were met within 0.4, and nine in ten within 1.1."}, "notes": ["A Grüneisen parameter is −d ln ν/d ln V, and a slope is that times the frequency over the bulk modulus, both at zero pressure and 0 K.", "Under 50 cm⁻¹ neither a Grüneisen parameter nor a slope counts as a value, since a small error in the forces can change them much.", "In our tests, two codes' Grüneisen parameters differed by up to 0.15 for lines above 170 cm⁻¹, and mostly by up to 0.4 for those from 90 to 150, and none under 90 was compared. For a line near 90 cm⁻¹ that pressure softens fast, they were −5.9 and −4.4.", "Polar modes are taken at their transverse frequencies.", "The remaining notes are on the crystal's structure and ground state.", "r²SCAN puts Cu's and Ag's filled d levels too high, so such a compound's gap is typically 0.6 to 1.1 eV too narrow, and can close."], "values": {"highest_mode_slope_cm-1_per_GPa": 7.9, "highest_mode_gruneisen_parameter": 1.51, "least_gruneisen_parameter_of_modes_from_50_cm-1": 0.47, "modes": [{"frequency_cm-1": 35, "symmetry": "E", "allowed_in": "Raman and infrared", "gruneisen_parameter": null, "slope_cm-1_per_GPa": null, "kinetic_energy_and_motion": "Ag 82%"}, {"frequency_cm-1": 56, "symmetry": "B1", "allowed_in": "Raman", "gruneisen_parameter": 1.4, "slope_cm-1_per_GPa": 1.2, "kinetic_energy_and_motion": "Ag 93%"}, {"frequency_cm-1": 64, "symmetry": "B2", "allowed_in": "Raman and infrared", "gruneisen_parameter": 0.8, "slope_cm-1_per_GPa": 0.7, "kinetic_energy_and_motion": "Ag 49%, Ga 39%"}, {"frequency_cm-1": 97, "symmetry": "E", "allowed_in": "Raman and infrared", "gruneisen_parameter": 1.3, "slope_cm-1_per_GPa": 1.9, "kinetic_energy_and_motion": "Ga 43%, Ag 43%"}, {"frequency_cm-1": 157, "symmetry": "E", "allowed_in": "Raman and infrared", "gruneisen_parameter": 1.0, "slope_cm-1_per_GPa": 2.2, "kinetic_energy_and_motion": "Ga 64%, S 19%, Ag 17%"}, {"frequency_cm-1": 189, "symmetry": "B1", "allowed_in": "Raman", "gruneisen_parameter": 0.47, "slope_cm-1_per_GPa": 1.3, "kinetic_energy_and_motion": "Ga 76%, S 17%"}, {"frequency_cm-1": 205, "symmetry": "B2", "allowed_in": "Raman and infrared", "gruneisen_parameter": 1.39, "slope_cm-1_per_GPa": 4.2, "kinetic_energy_and_motion": "S 80%"}, {"frequency_cm-1": 218, "symmetry": "E", "allowed_in": "Raman and infrared", "gruneisen_parameter": 1.96, "slope_cm-1_per_GPa": 6.2, "kinetic_energy_and_motion": "S 85%"}, {"frequency_cm-1": 242, "symmetry": "A2", "allowed_in": "neither Raman nor infrared", "gruneisen_parameter": 1.47, "slope_cm-1_per_GPa": 5.2, "kinetic_energy_and_motion": "S 100%"}, {"frequency_cm-1": 289, "symmetry": "A1", "allowed_in": "Raman", "gruneisen_parameter": 1.46, "slope_cm-1_per_GPa": 6.2, "kinetic_energy_and_motion": "S 100%"}, {"frequency_cm-1": 314, "symmetry": "E", "allowed_in": "Raman and infrared", "gruneisen_parameter": 1.41, "slope_cm-1_per_GPa": 6.5, "kinetic_energy_and_motion": "S 60%, Ga 40%; stretches Ga–S"}, {"frequency_cm-1": 327, "symmetry": "B1", "allowed_in": "Raman", "gruneisen_parameter": 1.42, "slope_cm-1_per_GPa": 6.8, "kinetic_energy_and_motion": "S 80%, Ga 20%; stretches Ga–S"}, {"frequency_cm-1": 356, "symmetry": "B2", "allowed_in": "Raman and infrared", "gruneisen_parameter": 1.4, "slope_cm-1_per_GPa": 7.3, "kinetic_energy_and_motion": "S 82%, Ga 18%; stretches Ga–S"}, {"frequency_cm-1": 357, "symmetry": "A2", "allowed_in": "neither Raman nor infrared", "gruneisen_parameter": 1.16, "slope_cm-1_per_GPa": 6.1, "kinetic_energy_and_motion": "S 100%; stretches Ga–S"}, {"frequency_cm-1": 359, "symmetry": "E", "allowed_in": "Raman and infrared", "gruneisen_parameter": 1.51, "slope_cm-1_per_GPa": 7.9, "kinetic_energy_and_motion": "S 83%, Ga 17%; stretches Ga–S"}], "bulk_modulus_GPa": 68, "percent_change_of_axes_for_1_percent_of_volume": {"a": 0.28, "c": 0.44}}, "measured": ["The measured highest zone-centre phonon that isn't an LO mode is 368 cm⁻¹, a transverse E mode (quoted by Yang et al., Materials, 2018).", "A measured frequency includes anharmonicity, which a harmonic one leaves out, and a mode that the measurement doesn't see can lie higher.", "Measured: bulk modulus 72.2 GPa (average of published measurements).", "Measured: bulk modulus 60 GPa (give or take 8, by high-pressure x-ray diffraction).", "Measured: bulk modulus 67 GPa (chalcopyrite)."], "structure": {"cell": {"a": 5.756, "c": 10.391}, "sites": [["Ag", "4a", 0, 0, 0], ["Ga", "4b", 0, 0, 0.5], ["S", "8d", 0.2893, 0.25, 0.125]], "relaxed_in": "r²SCAN", "starting_structure": "a measured one from the Crystallography Open Database"}, "ground_state": {"method": "r²SCAN", "program": "dft", "energy_above_hull_meV_per_atom": 0, "magnetic_order": "none"}, "notes_on_the_results": {"notes": ["A separate calculation of its harmonic spectrum, by frozen waves, found no imaginary mode at its own wavevectors."]}, "run_times": {"this_property": ["r²SCAN relaxation in a fixed cell, 7 runs (8 atoms, 245 k-points): from 16 s (1 step) to 24 s (2 steps) on 4 vCPUs (AMD EPYC), summing to 2.1 min.", "r²SCAN DFPT Γ-point phonons with their ground state, 3 runs (8 atoms, 5×5×5 k-mesh): 19 to 25 s each on 16 vCPUs (AMD EPYC), summing to 68 s.", "Together these used 27 vCPU-minutes."]}}